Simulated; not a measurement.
{"material": "amorphous SiO₂/largely crystalline HfO₂ with an oxide layer of 75% Ga and 25% Mo", "family": "dipole layers between amorphous silica and largely crystalline hafnia", "design": {"dopant": "Mo", "codopant": "Ga", "share": 75}, "added_cations_1e14_per_cm2": {"Ga": 5.44, "Mo": 1.81}, "method": "Learned potentials made this structure. NEP89 quenched the two films, and PET-MAD relaxed them, and then, with every mass set to 25 u, melted the middle of the stack at 5000 K, held it at 3200 K for 4.5 ps, cooled it to 1400 K in 9 ps and then to 100 K, and relaxed it. r²SCAN at 500 eV (PAW, Γ point, dipole correction) then relaxed it for up to 12 steps, towards 0.12 eV/Å. Atoms tagged 0 stayed where the potentials put them, and those tagged 2 moved as one body. The undoped stacks' and crystalline oxides' values were calculated beforehand in the DFT code, with the same PAW files. A threshold shift is the vacuum step of a blank, which is the same stack with a layer of HfO₂, less this stack's.", "check_against_measurements": "This method missed its check: for six elements, differences between mean shifts were 0.32 V off, where 0.25 was allowed and predicting no change gives 0.44. That supports a large change's direction, and not its size. The other quantities are unchecked. No measured shift was compared for Ga. No measured shift was compared for Mo.", "limits": "There is no silicon channel, gate metal or fixed charge, and the layer was put at the interface by hand. The potentials have no explicit long-range electrostatics. PET-MAD's energies favour large dipoles more than r²SCAN's do, so it probably exaggerates differences between layers. The slab's free faces can set its gap. The melt's height is fixed by an assumed volume for each oxide, which the added thickness mostly repeats.", "note": "This is one small glass. Its step scatters from glass to glass by 0.6 to 1.2 V, depending on the layer, so only the mean of many is a prediction. A state's shares are as the DFT code divides it among the atoms, and another division would give other shares.", "zero_of_the_shifts": "The blank only adds HfO₂ to HfO₂, which should shift nothing, yet its vacuum step lies 0.26 ± 0.05 V from that of the stack with no layer, for an unknown cause. So the zero of these shifts is unsure by about that much, and those from the blank were mostly more negative than the measured ones.", "threshold_shift_of_all_cells_V": {"mean": 0.204, "standard_error": 0.068, "cells": 126, "mean_from_the_stack_with_no_layer": 0.467}, "r2SCAN": {"vacuum_step_hafnia_less_silica_eV": -2.015, "slab_gap_eV": 2.184, "highest_filled_state_shares": {"O": 0.97, "Si": 0.03, "Hf": 0.0, "Ga": 0.0, "Mo": 0.0}, "lowest_empty_state_shares": {"O": 0.42, "Si": 0.0, "Hf": 0.03, "Ga": 0.03, "Mo": 0.52}, "threshold_shift_V": 0.456, "largest_force_left_eV_per_angstrom": 0.068, "dopants": {"Ga": {"effective_coordination_number": 4.41, "oxygen_bond_angstrom": 1.896, "share_of_its_oxygens_on_Si": 0.14, "share_of_its_oxygens_on_Hf": 0.76}, "Mo": {"effective_coordination_number": 3.97, "oxygen_bond_angstrom": 1.798, "share_of_its_oxygens_on_Si": 0.12, "share_of_its_oxygens_on_Hf": 0.62}}, "Si_O_Si_bridges": 47, "oxygens_on_one_Si": 3, "O_O_bonds": 0}, "structure_from_the_learned_potentials": {"cell_angstrom": [10.5, 10.5, 29.0], "elements": "O O Si O O O O Si Si O O Si O O O Si O O Si Si Si O O Si O O O Si O O Si Si O O O O O Si Si O O O Si Si O O Si O O Si O O O O O O O O O Si O Si Si O O O O Si Si O O Si O Hf O Hf O Hf Hf O O Hf Hf O O O O Hf O O O O O O O Hf O Hf O Hf O Hf O O Hf O O Hf O O O Hf O Hf O O O O O Hf O O O Hf O O O O Hf Hf O Hf Hf Hf O O O Hf O O O O O Hf O O Ga O Ga O Mo O O Ga Ga O O Ga O O O O Mo Ga O O O", "tags": "01110100010100111001001000001100110001001010111011101010000110101111011111221112112122221122211211111212211122222222111112111212122112122221122211111111111111111111111", "positions_angstrom": [[2.293, 9.936, 7.116], [7.821, 0.607, 9.951], [4.882, 7.479, 12.032], [2.904, 5.132, 10.8], [10.026, 10.475, 7.321], [7.091, 4.449, 13.16], [7.614, 9.796, 6.012], [3.198, 8.731, 6.522], [0.568, 2.601, 8.589], [3.634, 0.986, 12.524], [9.346, 1.275, 5.224], [3.058, 9.951, 12.775], [1.461, 1.271, 8.597], [9.196, 4.045, 5.356], [5.826, 2.362, 12.16], [6.231, 6.572, 9.646], [5.329, 7.282, 17.999], [6.15, 9.936, 8.168], [1.002, 10.329, 8.015], [7.245, 2.895, 12.714], [3.392, 6.002, 7.398], [3.493, 7.612, 7.674], [6.432, 7.184, 12.557], [0.441, 7.893, 5.721], [5.853, 1.203, 6.206], [0.282, 7.858, 7.363], [1.754, 5.787, 7.464], [6.083, 5.442, 6.663], [6.668, 5.323, 10.66], [5.189, 0.453, 10.483], [0.398, 6.431, 8.173], [9.341, 2.633, 6.145], [4.91, 7.254, 10.381], [3.833, 2.75, 10.382], [2.081, 8.043, 5.449], [0.166, 2.857, 7.047], [4.703, 9.292, 6.04], [3.091, 4.02, 9.667], [6.062, 10.117, 6.551], [10.09, 9.16, 5.14], [0.79, 10.316, 18.08], [6.029, 2.026, 8.667], [2.54, 5.586, 12.295], [9.2, 10.286, 5.916], [0.8, 9.441, 9.348], [1.576, 3.693, 9.194], [0.522, 9.727, 10.912], [9.614, 5.577, 7.577], [10.149, 0.563, 11.186], [4.577, 1.676, 11.382], [9.724, 2.483, 9.472], [6.267, 6.156, 8.106], [3.862, 6.424, 12.763], [4.55, 5.86, 6.196], [1.958, 9.761, 11.612], [10.116, 6.56, 5.209], [7.469, 5.895, 5.89], [5.995, 3.833, 6.667], [8.076, 2.392, 7.124], [6.319, 0.57, 9.34], [3.919, 8.194, 15.914], [9.087, 5.544, 6.001], [9.01, 1.533, 10.565], [3.85, 4.76, 8.367], [10.17, 8.471, 11.461], [1.19, 6.488, 12.229], [7.498, 7.487, 10.177], [10.425, 6.891, 11.315], [6.465, 2.39, 7.149], [8.422, 2.544, 11.683], [0.288, 6.501, 9.765], [7.517, 6.466, 11.53], [7.201, 4.2, 16.173], [6.356, 3.372, 18.348], [4.661, 0.528, 21.851], [8.153, 1.79, 23.429], [8.135, 9.906, 18.395], [1.362, 6.142, 19.822], [2.852, 3.434, 18.452], [6.399, 2.941, 23.858], [6.552, 7.209, 20.145], [4.358, 1.77, 16.062], [9.899, 4.376, 22.327], [9.823, 1.942, 19.966], [4.661, 5.778, 21.845], [9.906, 0.5, 23.804], [1.15, 0.534, 21.846], [4.655, 7.038, 23.427], [0.998, 8.139, 16.756], [6.795, 8.461, 15.977], [9.909, 8.191, 23.856], [8.157, 8.506, 22.043], [4.658, 8.505, 22.038], [8.134, 7.474, 18.088], [4.636, 3.437, 14.757], [4.654, 1.79, 23.43], [6.332, 4.619, 20.049], [4.777, 6.158, 19.695], [6.332, 9.908, 20.249], [7.814, 6.175, 16.529], [5.424, 9.966, 17.937], [1.151, 1.791, 23.428], [9.658, 6.149, 15.949], [1.15, 3.258, 22.037], [1.152, 7.041, 23.423], [2.926, 9.997, 20.182], [5.826, 6.151, 15.472], [9.876, 3.437, 18.509], [6.41, 0.5, 23.801], [4.653, 3.252, 22.035], [2.903, 5.748, 23.789], [9.906, 9.628, 22.33], [8.149, 5.784, 21.846], [2.902, 4.371, 22.324], [8.151, 3.257, 22.039], [1.145, 5.781, 21.843], [2.969, 1.968, 19.905], [9.894, 4.702, 20.174], [4.318, 8.929, 12.485], [8.085, 0.854, 19.778], [2.994, 7.141, 19.604], [2.903, 8.188, 23.855], [1.104, 2.495, 18.388], [4.547, 0.632, 19.718], [10.16, 7.264, 19.569], [6.404, 5.748, 23.803], [8.172, 4.935, 18.215], [6.403, 8.19, 23.86], [9.929, 8.957, 18.39], [6.409, 9.624, 22.332], [8.161, 0.533, 21.848], [1.181, 0.836, 19.727], [8.313, 6.172, 19.791], [6.402, 4.375, 22.329], [8.16, 2.325, 18.168], [9.901, 2.942, 23.856], [2.903, 0.499, 23.797], [8.155, 7.038, 23.431], [2.902, 2.94, 23.855], [4.523, 2.255, 18.069], [9.947, 9.878, 20.218], [1.156, 8.508, 22.033], [9.9, 5.75, 23.799], [2.906, 9.624, 22.33], [9.651, 3.076, 16.353], [2.867, 4.634, 20.141], [4.379, 6.376, 16.622], [2.714, 3.016, 16.334], [0.92, 6.292, 16.492], [6.357, 1.938, 16.56], [8.192, 2.103, 15.947], [2.683, 5.83, 15.875], [7.696, 2.184, 14.149], [6.102, 4.522, 14.681], [2.228, 9.319, 15.969], [1.079, 5.142, 18.031], [6.311, 1.922, 19.797], [2.913, 4.205, 14.95], [2.321, 9.736, 14.188], [3.305, 0.161, 16.625], [8.771, 0.518, 16.034], [2.246, 4.374, 13.315], [5.321, 9.34, 16.209], [6.644, 8.617, 18.842], [9.064, 6.191, 11.9], [5.329, 0.112, 14.996], [4.553, 4.85, 17.988]]}, "structure_after_r2SCAN": {"cell_angstrom": [10.5, 10.5, 29.0], "elements": "O O Si O O O O Si Si O O Si O O O Si O O Si Si Si O O Si O O O Si O O Si Si O O O O O Si Si O O O Si Si O O Si O O Si O O O O O O O O O Si O Si Si O O O O Si Si O O Si O Hf O Hf O Hf Hf O O Hf Hf O O O O Hf O O O O O O O Hf O Hf O Hf O Hf O O Hf O O Hf O O O Hf O Hf O O O O O Hf O O O Hf O O O O Hf Hf O Hf Hf Hf O O O Hf O O O O O Hf O O Ga O Ga O Mo O O Ga Ga O O Ga O O O O Mo Ga O O O", "tags": "01110100010100111001001000001100110001001010111011101010000110101111011111221112112122221122211211111212211122222222111112111212122112122221122211111111111111111111111", "positions_angstrom": [[2.293, 9.936, 7.116], [7.846, 0.561, 9.914], [4.909, 7.561, 11.988], [2.902, 5.207, 10.734], [10.026, 10.475, 7.321], [7.285, 4.705, 12.854], [7.614, 9.796, 6.012], [3.198, 8.731, 6.522], [0.568, 2.601, 8.589], [3.717, 1.09, 12.526], [9.346, 1.275, 5.224], [3.13, 10.069, 12.826], [1.461, 1.271, 8.597], [9.196, 4.045, 5.356], [5.884, 2.512, 12.136], [6.247, 6.562, 9.648], [6.014, 7.526, 17.68], [6.15, 9.936, 8.168], [1.002, 10.329, 8.015], [7.334, 3.078, 12.538], [3.392, 6.002, 7.398], [3.493, 7.612, 7.674], [6.416, 7.145, 12.521], [0.441, 7.893, 5.721], [5.853, 1.203, 6.206], [0.282, 7.858, 7.363], [1.754, 5.787, 7.464], [6.083, 5.442, 6.663], [6.527, 5.234, 10.601], [5.249, 0.508, 10.519], [0.398, 6.431, 8.173], [9.341, 2.633, 6.145], [4.953, 7.353, 10.342], [3.854, 2.801, 10.386], [2.081, 8.043, 5.449], [0.166, 2.857, 7.047], [4.703, 9.292, 6.04], [3.087, 4.045, 9.656], [6.062, 10.117, 6.551], [10.09, 9.16, 5.14], [1.368, 10.659, 17.674], [6.029, 2.026, 8.667], [2.554, 5.657, 12.225], [9.2, 10.286, 5.916], [0.871, 9.459, 9.38], [1.568, 3.686, 9.22], [0.561, 9.735, 10.942], [9.614, 5.577, 7.577], [10.162, 0.568, 11.176], [4.644, 1.764, 11.37], [9.71, 2.454, 9.411], [6.267, 6.156, 8.106], [3.852, 6.523, 12.694], [4.55, 5.86, 6.196], [1.949, 9.824, 11.746], [10.116, 6.56, 5.209], [7.469, 5.895, 5.89], [5.995, 3.833, 6.667], [8.076, 2.392, 7.124], [6.335, 0.572, 9.329], [4.316, 8.518, 15.848], [9.087, 5.544, 6.001], [9.03, 1.497, 10.5], [3.85, 4.76, 8.367], [10.191, 8.48, 11.464], [1.179, 6.502, 12.213], [7.566, 7.315, 10.226], [10.399, 6.893, 11.3], [6.465, 2.39, 7.149], [8.448, 2.591, 11.529], [0.288, 6.504, 9.76], [7.476, 6.226, 11.587], [7.563, 4.594, 15.993], [6.85, 3.792, 18.064], [5.191, 0.964, 21.562], [8.683, 2.226, 23.14], [8.681, 10.34, 18.114], [1.885, 6.539, 19.509], [3.351, 3.794, 18.202], [6.929, 3.377, 23.569], [7.075, 7.638, 19.9], [4.867, 2.08, 15.842], [10.429, 4.811, 22.038], [10.332, 2.347, 19.68], [5.19, 6.214, 21.556], [10.436, 0.935, 23.515], [1.679, 0.969, 21.557], [5.185, 7.473, 23.138], [1.382, 8.391, 16.73], [7.242, 8.771, 15.691], [10.438, 8.626, 23.568], [8.686, 8.942, 21.754], [5.187, 8.94, 21.749], [8.696, 7.917, 17.846], [5.024, 3.77, 14.568], [5.183, 2.226, 23.141], [6.797, 5.022, 19.776], [5.321, 6.557, 19.404], [6.877, 10.332, 19.976], [8.154, 6.633, 16.302], [5.946, 10.248, 17.714], [1.68, 2.226, 23.139], [9.994, 6.552, 15.686], [1.68, 3.693, 21.748], [1.682, 7.477, 23.134], [3.45, 10.392, 19.884], [6.195, 6.508, 15.206], [10.383, 3.864, 18.228], [6.939, 0.935, 23.512], [5.182, 3.688, 21.746], [3.432, 6.184, 23.5], [10.435, 10.063, 22.041], [8.678, 6.219, 21.557], [3.431, 4.807, 22.035], [8.68, 3.692, 21.75], [1.674, 6.217, 21.554], [3.469, 2.353, 19.649], [10.397, 5.11, 19.905], [4.361, 9.012, 12.502], [8.593, 1.288, 19.485], [3.525, 7.509, 19.175], [3.433, 8.624, 23.566], [1.589, 2.864, 18.129], [5.073, 1.03, 19.414], [10.664, 7.67, 19.393], [6.933, 6.184, 23.514], [8.634, 5.364, 17.972], [6.933, 8.625, 23.571], [10.428, 9.29, 18.142], [6.938, 10.059, 22.043], [8.691, 0.968, 21.559], [1.697, 1.221, 19.42], [8.844, 6.593, 19.528], [6.931, 4.81, 22.04], [8.668, 2.743, 17.882], [10.43, 3.378, 23.568], [3.433, 0.934, 23.508], [8.684, 7.474, 23.142], [3.432, 3.375, 23.566], [5.037, 2.652, 17.842], [10.554, 10.297, 19.901], [1.685, 8.943, 21.744], [10.429, 6.185, 23.51], [3.436, 10.059, 22.041], [10.087, 3.529, 16.065], [3.345, 5.042, 19.874], [4.772, 6.714, 16.379], [3.178, 3.266, 16.157], [1.272, 6.622, 16.204], [6.85, 2.241, 16.386], [8.651, 2.498, 15.721], [3.053, 6.115, 15.664], [7.906, 2.591, 14.006], [6.464, 4.874, 14.493], [2.457, 9.881, 16.144], [1.461, 5.495, 17.772], [6.834, 2.328, 19.521], [3.266, 4.465, 14.783], [2.51, 9.998, 14.313], [3.865, 0.508, 16.57], [9.314, 0.952, 15.702], [2.368, 4.435, 13.263], [5.743, 9.62, 15.985], [7.201, 9.026, 18.584], [9.086, 6.136, 11.886], [5.714, 0.402, 14.775], [4.982, 5.231, 17.714]]}, "run_times": ["melt and quench of 2 cells with the learned potential PET-MAD, 64 runs (167 atoms): 2,276 to 6,122 s each on 4 vCPUs (AMD EPYC, Intel Xeon).", "r²SCAN relaxation, 128 runs (167 atoms): 87 to 890 s each on 16 vCPUs (AMD EPYC, Intel Xeon).", "HSE06 single point, 4 runs (167 atoms): 673 to 1,024 s each on 16 vCPUs (AMD EPYC, Intel Xeon)."]}